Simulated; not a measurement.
{"formula": "La6CoRh2Ir", "space_group": "R3", "property": "Bader charges", "method": {"name": "r²SCAN, with Bader's analysis of the density", "program": "our DFT code", "known_error": "In our tests on over 100 crystals, our DFT code's and VASP's mean charges of an element differed by 0.01 e in the median, and by about 0.3 e at most, in perchlorates, where our DFT code's match a calculation with all the electrons."}, "notes": ["A Bader charge is not an oxidation state: in a salt it's usually smaller, and in an alloy it also counts how the atoms share the space.", "Our own script averages the atoms' charges, and gives any maximum of the density on a bond between two like atoms of a non-metal or metalloid to those atoms.", "Electrons between the atoms, as in an electride, count as an atom's unless the density has a maximum there.", "The values leave out spin–orbit coupling.", "The remaining notes are on the crystal's structure and ground state.", "r²SCAN puts the magnetic metals Cr, Fe and Co too low in energy beside many of their compounds, so one that has been made can seem unstable, most of all where that element is among its competing phases."], "structure": {"cell": {"a": 7.153, "c": 19.581}, "sites": [["La", "9b", -0.0006, 0.3235, 0], ["La", "9b", 0.0015, 0.6632, 0.832], ["Co", "3a", 0, 0, 0.0893], ["Rh", "3a", 0, 0, 0.2475], ["Rh", "3a", 0, 0, 0.7453], ["Ir", "3a", 0, 0, 0.585]], "relaxed_in": "r²SCAN", "starting_structure": "a calculated one from the Alexandria database"}, "values": {"mean_charges_e": {"La": 1.12, "Co": -1.45, "Rh": -1.67, "Ir": -1.9}, "mean_basin_volumes_Å3": {"La": 28.0, "Co": 26.0, "Rh": 31.1, "Ir": 33.2}}, "ground_state": {"method": "r²SCAN", "program": "our DFT code", "energy_above_hull_meV_per_atom": 80, "magnetic_order": "none"}, "run_times": {"this_property": ["Our DFT code, r²SCAN single point with Bader charges (10 atoms, 7×7×7 k-mesh): 26 s on 16 vCPUs (AMD EPYC)."]}}